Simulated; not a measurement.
{"formula": "EuZrP2", "space_group": "R-3m", "property": "orbital make-up of the electronic states", "method": {"name": "r²SCAN, with Löwdin's projections of the states", "program": "our DFT code", "known_error": "In our tests on 61 crystals, our DFT code and VASP agreed within 0.05 eV on a centre and 1 point on a share nine times in ten, but another choice of orbitals often changes a share by 10 to 60% of itself, and typically moves a centre by 0.1 eV, or by 0.3 for an early metal's d and 0.7 for a metal's p."}, "notes": ["Our DFT code projects the states on free atoms' orbitals, made orthogonal by Löwdin's method, and our own script averages over energy, so counts and shares are approximate.", "A shell's centre is the mean energy of the middle 80% of its filled states, over all its element's atoms, and its marks are the means around their 10% and 90% points. Its count includes its share of the bonds, so a formally empty shell has one too.", "Energies are from the Fermi level, and states are counted down to −12 eV, or −17 for Eu 5d, Zr 4d and P 3p. A shell may have gaps between its marks, so its centre is a mean and needn't be a level. Weight in a distant band can pull a mark far out, and the centre too.", "Densities of states are of both spins, and are converged to about 5%, except beside narrow peaks and in dips. Those at the Fermi level are averaged over about 0.1 eV, so beside a steep edge they take in its tail.", "The rest of the states lies in shells that aren't named, such as most elements' outer s, or in no orbital, as between the atoms. Most metals' empty p shells aren't projected on, so their neighbours' counts and shares take in part of that weight.", "The d shell of Eu is wide enough to take in part of the neighbours' states, so its weight in the filled states and at the Fermi level can be too high.", "These states are calculated without spin–orbit coupling, which would split Eu 4f.", "The remaining notes are on the crystal's structure and ground state.", "r²SCAN can make the volume of a compound of divalent Eu 5% too small.", "r²SCAN can choose the wrong magnetic order in a metal."], "caution": "The crystal's structure or ground state is in some doubt; see the notes after the results.", "structure": {"cell": {"a": 3.894, "c": 19.824}, "sites": [["Eu", "3a", 0, 0, 0], ["Zr", "3b", 0, 0, 0.5], ["P", "6c", 0, 0, 0.2411]], "relaxed_in": "r²SCAN", "starting_structure": "a calculated one from the Alexandria database"}, "values": {"filled_shells": {"Eu 5d": {"electrons_per_atom": 1.9, "centre_eV": null, "lower_mark_eV": null, "upper_mark_eV": -1.0}, "Eu 4f": {"electrons_per_atom": 6.7, "centre_eV": -0.3, "lower_mark_eV": -0.5, "upper_mark_eV": -0.2}, "Zr 4d": {"electrons_per_atom": 2.8, "centre_eV": null, "lower_mark_eV": null, "upper_mark_eV": -1.0}, "P 3p": {"electrons_per_atom": 3.8, "centre_eV": -2.71, "lower_mark_eV": -4.1, "upper_mark_eV": -1.4}}, "states_at_the_fermi_level_per_eV_per_atom": 0.49, "mean_states_per_eV_per_atom_in_ranges_from_the_fermi_level": {"−1.5 to 0 eV": 1.35, "−0.3 to 0 eV": 2.74, "0 to 0.3 eV": 0.27, "0 to 1.5 eV": 0.38}, "shares_at_the_fermi_level_percent": {"Eu 4f": 70, "P 3p": 12, "Zr 4d": 11, "Eu 5d": 5, "the rest": 1}, "states_at_the_fermi_level_per_eV_per_atom_of_its_element": {"Eu 5d": 0.093, "Eu 4f": 1.37, "Zr 4d": 0.22, "P 3p": 0.12}}, "ground_state": {"method": "r²SCAN", "program": "our DFT code", "energy_above_hull_meV_per_atom": 0, "magnetic_order": "antiferromagnetic"}, "notes_on_the_results": {"notes": ["Part of Eu 5d lies far down, among the s bands, which pull its lower mark down to −10.1 eV, and can pull its centre too, which comes out at −3.63 eV, so neither is given as a value.", "Part of Zr 4d lies far down, among the s bands, which pull its lower mark down to −7.7 eV, and can pull its centre too, which comes out at −2.99 eV, so neither is given as a value.", "Within 1.5 eV of the Fermi level the density of states, per eV and atom and averaged over about 0.1 eV, is highest (6.44) at −0.30 eV. It stays above half of that from −0.42 to −0.18 eV. Within 1.5 eV of the Fermi level it is lowest (0.14) at −0.80 eV.", "The remaining notes are on the crystal's structure and ground state.", "r²SCAN puts europium's filled 4f states too high, which often closes a gap. In that functional the crystal's electrons nearly fill whole bands, so the real one may well be a semiconductor."]}, "run_times": {"this_property": ["Our DFT code, r²SCAN single point with density of states (8 atoms, 11×11×11 k-mesh, 20×20×20 k-mesh for the density of states, spin-polarised): 88 s on 16 vCPUs (Intel Xeon)."]}}